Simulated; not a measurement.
{"formula": "CaSb10O10S6", "space_group": "C2/c", "property": "point defect", "of": {"defect": "Ca vacancy"}, "method": {"name": "r²SCAN supercell at one k-point, searched from several starting structures in PBEsol, corrected for its size, and set against HSE06's band edges", "program": "VASP 6.6.1, with our DFT code for the band edges and the permittivity, and pydefect 0.10.1 for the correction"}, "notes": ["The band edges are HSE06's, by our DFT code, 2.5 eV apart. Aligned by the mean electrostatic potential, HSE06's valence-band top lies 0.31 eV below r²SCAN's, and its conduction-band bottom 0.18 eV above r²SCAN's, whose gap is 2.02 eV with the supercell's settings. These values leave out spin–orbit coupling, which narrows the ground state's gap by 0.04 eV. Unless it is said below, a deep level stays put while those edges move, so its depth changes by that edge's shift.", "The remaining notes are on the crystal's structure and ground state.", "The gap in r²SCAN is typically 20 to 30% too narrow, by our tests."], "caution": "Some of these results are doubtful; see the notes after them.", "values": {"stable_charges": null, "transition_levels": null, "formation_energy_with_fermi_level_at_valence_band_top_eV": null, "formation_energy_with_fermi_level_in_mid_gap_eV": null}, "structure": {"cell": {"a": 25.599, "b": 5.721, "c": 17.142, "beta": 117.58}, "sites": [["Ca", "4e", 0, 0.0513, 0.25], ["Sb", "8f", 0.0484, 0.4932, 0.9096], ["Sb", "8f", 0.0601, 0.056, 0.0836], ["Sb", "8f", 0.097, 0.3885, 0.7501], ["Sb", "8f", 0.1638, 0.1131, 0.4503], ["Sb", "8f", 0.2261, 0.4095, 0.1324], ["O", "8f", 0.0242, 0.1698, 0.4815], ["O", "8f", 0.0298, 0.3844, 0.1796], ["O", "8f", 0.0438, 0.1439, 0.6637], ["O", "8f", 0.0615, 0.2808, 0.8251], ["O", "8f", 0.0824, 0.2451, 0.3717], ["S", "8f", 0.1723, 0.0722, 0.3119], ["S", "8f", 0.1751, 0.2533, 0.6417], ["S", "8f", 0.2043, 0.4836, 0.9742]], "relaxed_in": "r²SCAN", "starting_structure": "a measured one from the Crystallography Open Database"}, "ground_state": {"method": "r²SCAN", "program": "our DFT code", "energy_above_hull_meV_per_atom": 0, "magnetic_order": "none"}, "notes_on_the_results": {"notes": ["The perfect crystal gains by a distortion that a defect or a carrier set off in another calculation, so it is probably unstable at 0 K, and these numbers are for the undistorted form.", "Charges from +2 to −2 were calculated, in a supercell of 108 atoms whose images lie 11.4 Å apart. There, at one mean-value k-point, away from Γ, VASP relaxed 38 defect structures with PBEsol, and then, with r²SCAN, the best at each charge that the defect held. A relaxation stops, often at its first step in the second functional, once it is predicted to gain under 4 meV more in the first or 8 meV in the second, and that gain is counted. One that runs out of steps may have up to 50 meV left. The size correction (after Kumagai and Oba) uses a static permittivity taken as 15 to 26 by axis. In our DFT code's perturbation theory with r²SCAN a polar vibration is too near zero in frequency to fix the permittivity, and that vibration is taken as real and very soft.", "The defect's levels aren't settled, since at a charge of +2 and +1 the whole cell rearranged. Started from the same rearrangement, the perfect supercell gains nothing that matters in PBEsol, so the rearrangement is the defect's own, and reaches too far for this cell.", "The study goes on without counting those runs of the defect, so none of the numbers below is settled. That leaves no calculated state at a charge of +2 and +1, though one there may be stable. It may lie far lower, so any formation energy below may be far too high, and any charge beyond those that were calculated is a guess. As the Fermi level rises through the gap, the defect's charge goes from 0 to −1, then −2. (0/−1) isn't settled: at a charge of 0, a further hole may well be held like the one before it, but this method can't show by how much. (−1/−2) lies 0.46 eV above the valence-band top and 2.04 eV below the conduction-band bottom: its hole traps itself on and around one S (one with 1 Sb neighbour). That comes from the closed shell's own orbital, counted from the band edge, which avoids the self-interaction that spreads such a carrier. This level moves with that edge, so HSE06's shift is no part of its depth. In our tests a carrier that spreads this far over its neighbours came out 0.2 to 0.3 eV too deep in a cell of the usual size. It isn't known whether the defect can turn positive.", "At a charge of −2, its 8 nearest O (at first 2.42 to 2.55 Å away) move about 0.1 Å outwards. At a charge of −1 the defect has the trapped hole. 30% of its orbital is on one S, with 19% on one Sb, 9% on one O and 6% on another S, up to 4.9 Å away. The first S's bond to Sb, of 2.37 Å, lengthens by 0.06 Å.", "Formation energy, not settled: 1.78 eV with the Fermi level in mid-gap (3.69 eV or less at the valence-band top and −0.73 eV at the conduction-band bottom), under the conditions of growth that favour the defect most, with a chemical potential, counted from the element at 0 K, of −5.25 eV for Ca, in equilibrium with solid Sb₂O₃ from the Materials Project, solid Sb₂OS₂ from the Materials Project and solid CaSO₄ from the Materials Project. Under the conditions that favour it least, it costs 0.70 eV more. Where the energy is below zero, the defect would form until it had moved the Fermi level.", "At a charge of −1 the defect can capture an electron from the conduction-band bottom, which frees 2.04 eV. Its luminescence isn't settled, since its levels aren't, so these numbers are only for information. The atoms then move, by 6.0 amu^½ Å in mass-weighted distance, and give 0.46 eV to phonons, so the emission peaks at 1.58 eV. Of that relaxation, 0.15 eV is the correction for the cell's size, mostly for the ions' polarisation beyond it. The motion and its forces are only those within the cell. By the forces that set off that motion, the phonons' mean energy is 41 meV, and so the Huang–Rhys factor is 11. That makes the band 0.33 eV wide at half its height in the cold, and 0.40 eV at 300 K. The two states' parabolas cross 1.3 eV up, which is the classical barrier to capture without light. Any error in HSE06's gap passes into these energies.", "At a charge of +2 at least one starting structure didn't settle, or rearranged the whole cell, and is left out. At a charge of 0 or above, the vacancy's holes can bond the anions around it in many ways. So further starting structures brought those anions together, or moved one towards the empty site. The most promising new structures, if any, were also relaxed in r²SCAN, and count where it finds them clearly lower. A still lower one isn't ruled out.", "These further numbers aren't settled. States at a charge of +2 and +1 aren't counted, since the whole cell rearranged. A state at a charge of 0 isn't counted, since this method can't put a further, loosely held hole on the same footing as the trapped first one. If they are counted, then by r²SCAN's own states, at +2, +1, 0 and −2, without the trapped one, (+2/0) lies 0.21 eV above the valence-band top, (0/−2) lies 0.51 eV above the valence-band top and the uncounted state at a charge of +1 misses being stable by 0.46 eV. A carrier in a wide orbital is counted from its band edge there, and moves with it from r²SCAN to HSE06. The energy of so spread a hole depends on the cell. At its one k-point, the perfect crystal's highest filled level lies 0.05 eV below the valence-band top."], "on_the_method": {"known_error": "This sort of defect wasn't checked systematically, but donors' levels deeper than 0.1 eV were 0.4 eV from measured ones on average, and anion vacancies' 0.6 eV; formation energies were 0.5 eV off for Schottky and Frenkel pairs, nearly all in halides, and a like calculation of neutral oxygen vacancies was 0.8 eV off."}}, "run_times": {"this_property": ["Our DFT code, HSE06 single point with band energies (54 atoms, 5 k-points, bands at 4 k-points): 12 min on 32 vCPUs (AMD EPYC).", "Our DFT code, r²SCAN single point with band energies (54 atoms, 24 k-points, bands at 4 k-points): 27 s on 16 vCPUs (AMD EPYC).", "Our DFT code, r²SCAN DFPT Γ-point phonons, permittivity and Born charges with their ground state (54 atoms, 24 k-points, further k-points of its own for the field's response): 15 min on 16 vCPUs (AMD EPYC).", "Our DFT code, r²SCAN DFPT Γ-point phonons with their ground state (54 atoms, 60 k-points): 40 min on 16 vCPUs (AMD EPYC).", "pydefect, finite-size charge corrections, 34 runs: 2 to 12 s each on 4 vCPUs, summing to 2.1 min.", "Its runs, timed or not, include those on the perfect crystal, and any on an element, but not those behind its hull of competing phases."]}}